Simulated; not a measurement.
{"molecule": "Ni(OH)", "what": "How hydroxonickel ionises, takes up an electron and breaks into ions, in the gas", "formula": "HNiO", "ligands": {"OH": "hydroxo"}, "about": "Each species is calculated as one molecule in vacuum, in its lowest form found. Molecules are chosen to fill series, and some have never been made.", "series": ["The ions of M(OH), in the gas", "The ions of NiX, in the gas", "Ions by the loss of OH from M(OH), in the gas", "Ions by the loss of X from NiX, in the gas"], "method": {"program": "PySCF 2.15.1, with density fitting. Our own code converges most of its orbitals, by direct minimisation, moves the atoms, and does some of its sums in a faster order.", "structures": "Relaxed in ωB97X-D3(BJ) and def2-TZVP (def2-SVP on C and H past 12 atoms), with core potentials beyond Kr, and with diffuse s and p functions for an anion. Differences of its forces gave the harmonic vibrations. Hirshfeld's charges and spins rest on spherical, spin-restricted Hartree–Fock atoms in their ground configurations, with fractional fillings.", "search": "A neutral's shapes, conformers and spins were searched with the learned potential OrbMol-v2, and then with DFT. Each ion was relaxed in its likely spins, first in def2-SVP, from the neutral's structure, from forms that the potential proposed and, with up to 8 atoms, from stretched and bent ones. It's the lowest form that any start reached, even if its bonds changed. Other isomers weren't searched for, and may lie lower.", "energies": "Differences of single points on those structures, with all electrons and scalar relativity (X2C), in x2c-TZVPPall with diffuse s, p and d functions (on H, x2c-TZVPall with a diffuse s). Each electronic state is the lowest found in ωB97X-D3(BJ), and the other methods start from it. Open shells are unrestricted, and so is a singlet where that was found to lower it. The main method is ωB97M-V, whose VV10 term is added after convergence, and B2GP-PLYP is a double hybrid. Each species has the spin that is lowest in ωB97M-V, unless all three other functionals put another lower. PBE0, and r²SCAN more so, tend to spread a hole or an extra electron too widely, which makes such ions too stable. An anion counts only if it holds its electron, in ωB97M-V and at its own structure, since the energy of one that doesn't depends on the basis.", "CCSD(T)": "On BHandHLYP's determinant of the same state, in x2c-QZVPPall with diffuse s to f functions (on H, x2c-TZVPPall with diffuse s and p). The empty orbitals are cut to the natural ones with fillings over about 10⁻⁴, and MP2 adds the rest. The valence is correlated, with the outer core of groups 1 to 12 and the filled d shell of groups 13 and 14. It isn't extrapolated to a complete basis.", "shared_terms": "Every method's value includes the same spin–orbit shift, from two-component X2C with Boettger's screening, in a split-valence basis, with 30% exact and 70% non-collinear Slater exchange, whose spin part is scaled where a transition metal's spin would otherwise change. In tests that scaling itself lowered a state by up to 0.14 eV (2% of an ionisation energy), and which states had it isn't recorded. The shift can also miss much of a degenerate level's lowering, which matters most in small radicals of heavy metals. Adiabatic values and thresholds are for 0 K, with the same unscaled zero-point energies. Vertical ones have none. An affinity is positive where the anion lies below the neutral.", "neutrals_whose_search_was_refined_in_PBE0-D3(BJ)_in_dft": ["OH"]}, "checks_against_measurements": ["On 24 measured vertical ionisation energies of transition metals' compounds (d⁰ and d¹⁰ halides and oxides, metallocenes and two carbonyls), ωB97M-V is off by a mean of 0.22 eV (2.3%), which passes the limit of 5% that was set beforehand, as do its trends. It had no case like this one, so this counts as unchecked.", "On 23 measured adiabatic ionisation energies of transition metals' compounds (small oxides, carbonyls, Cp compounds and three monofluorides), ωB97M-V is off by a mean of 0.22 eV (2.9%), which passes the limit of 5% that was set beforehand, as do its trends. It had no case like this one, so this counts as unchecked.", "On 36 measured adiabatic electron affinities of transition metals' compounds (mostly oxides and carbonyls, with only two halides), ωB97M-V is off by a mean of 0.20 eV (9.8%), which passes the limit of 12% that was set beforehand, as do its trends. It had no case like this one, so this counts as unchecked.", "On 14 measured vertical detachment energies (two thirds of them of metal halides' closed-shell anions), ωB97M-V is off by a mean of 0.13 eV (2.7%), but that is too few to judge. It gave no value for 1 more. Its mean signed error is -2.0%, and its largest is 0.22 eV. Its differences between related molecules are 17% off, and 5 of the 5 that are clearly not zero have the right sign. The other methods' mean errors are PBE0-D3(BJ) 11.1% on 14, r²SCAN-D4 15.0% on 14, B2GP-PLYP-D3(BJ) 5.4% on 14, CCSD(T) 1.2% on 14.", "On 16 measured thresholds of dissociative ionisation (of halomethanes, three hydrides and three carbonyls), ωB97M-V is off by a mean of 0.25 eV (2.1%), which passes the limit of 3% that was set beforehand, as do its trends. It had no case like this one, so this counts as unchecked.", "Vertical affinities and the other thresholds have no check of their own."], "check_of_the_search": "120 of these molecules, of up to 25 atoms, were drawn at random and calculated again from other starts, with twice the search. Of 63 main-group ones, 59 kept their ionisation energies and adiabatic affinity within 0.05 eV (about 0.5% of an ionisation energy), and in 1 a value changed by over 0.2 eV or only one search found the ion. Of 57 with a transition metal, 54 kept their ionisation energies and adiabatic affinity within 0.05 eV (about 0.5% of an ionisation energy), and in none a value changed by over 0.2 eV or only one search found the ion.", "check_in_a_second_code": "Psi4 1.11 repeated ωB97M-V's single points for 56 small molecules drawn at random, from its own first guess and with no search for the electronic state. Of 99 adiabatic ionisation energies and affinities, 88 agree within 0.02 eV (about 0.2% of an ionisation energy, or 1% of an affinity), and 9 differ by over 0.1 eV. In 8 of those Psi4's total energies are the higher, as they would be if it stopped in a higher state. The median difference is 0.3 meV. ", "doubts": ["Some of these results are doubtful; see the notes after them."], "ionisation": {"vertical_ionisation_energy": {"eV": {"ωB97M-V": 8.47, "PBE0-D3(BJ)": 8.41, "r²SCAN-D4": 8.4, "B2GP-PLYP-D3(BJ)": 8.18, "CCSD(T)": 8.49}, "agreement": "They agree on its sign, and span 0.31 eV (4% of ωB97M-V's).", "of_which_eV": {"spin–orbit": 0.01}}, "adiabatic_ionisation_energy": {"eV": {"ωB97M-V": 8.36, "PBE0-D3(BJ)": 8.31, "r²SCAN-D4": 8.31, "B2GP-PLYP-D3(BJ)": 8.06, "CCSD(T)": 8.35}, "agreement": "They agree on its sign, and span 0.30 eV (4% of ωB97M-V's).", "of_which_eV": {"zero-point": -0.01, "spin–orbit": 0.0}}, "the_ion's_relaxation_from_the_neutral's_structure_in_ωB97M-V_eV": -0.11, "the_orbital_that_is_emptied_in_ωB97M-V": {"percent_on": {"Ni 3d": 66, "Ni 4s": 30}, "rms_radius_Å": 1.1, "without_that_electron_it_is_a": "triplet"}}, "attachment": {"vertical_electron_affinity": {"eV": {"ωB97M-V": 0.93, "PBE0-D3(BJ)": 1.05, "r²SCAN-D4": 1.15, "B2GP-PLYP-D3(BJ)": 1.13, "CCSD(T)": 1.1}, "agreement": "They agree on its sign, and span 0.22 eV (24% of ωB97M-V's).", "of_which_eV": {"spin–orbit": 0.0}}, "adiabatic_electron_affinity": {"eV": {"ωB97M-V": 0.98, "PBE0-D3(BJ)": 1.09, "r²SCAN-D4": 1.17, "B2GP-PLYP-D3(BJ)": 1.17, "CCSD(T)": 1.08}, "agreement": "They agree on its sign, and span 0.19 eV (19% of ωB97M-V's).", "of_which_eV": {"zero-point": 0.02, "spin–orbit": 0.0}}, "anion's_vertical_detachment_energy": {"eV": {"ωB97M-V": 1.05, "PBE0-D3(BJ)": 1.17, "r²SCAN-D4": 1.28, "B2GP-PLYP-D3(BJ)": 1.39, "CCSD(T)": 1.23}, "agreement": "They agree on its sign, and span 0.34 eV (32% of ωB97M-V's).", "of_which_eV": {"spin–orbit": -0.01}}, "the_ion's_relaxation_from_the_neutral's_structure_in_ωB97M-V_eV": -0.04, "the_extra_electron's_orbital_in_the_relaxed_anion_in_ωB97M-V": {"percent_on": {"Ni 4s": 66, "O 2p": 8, "beyond the free atoms' filled and partly filled shells": 21}, "rms_radius_Å": 2.2, "without_that_electron_it_is_a": "doublet"}}, "breaking": {"a_threshold_is": "The least energy that an electron has to bring, for two parts at rest in their lowest forms. An ion can appear later than that, since no barrier or rate of breaking is calculated, and attachment happens only at the molecule's resonances, which aren't calculated either. A negative threshold means that the step gives out energy. To break a bond into neutrals or an ion pair, an electron usually has to excite the molecule first, which can take several eV more than the energy given. Only the breaks that are listed were calculated, and another, such as one within a ligand or the loss of H2 or HX, may need less.", "breaks": [{"parts": [{"species": "Ni", "name": "nickel atom", "spins": {"Ni": "triplet", "Ni⁺": "doublet", "Ni⁻": "doublet"}, "in_ωB97M-V_eV": {"adiabatic ionisation energy": 7.5, "adiabatic electron affinity": 1.06}}, {"species": "OH", "name": "hydroxyl radical", "spins": {"OH": "doublet", "OH⁺": "triplet", "OH⁻": "singlet"}, "in_ωB97M-V_eV": {"adiabatic ionisation energy": 12.98, "adiabatic electron affinity": 1.7}}], "thresholds": [{"bond dissociation energy at 0 K": "Ni(OH) → Ni + OH", "eV": {"ωB97M-V": 3.44, "PBE0-D3(BJ)": 3.23, "r²SCAN-D4": 3.42, "B2GP-PLYP-D3(BJ)": 2.55, "CCSD(T)": 3.45}, "agreement": "They agree on its sign, and span 0.90 eV (26% of ωB97M-V's).", "of_which_eV": {"zero-point": -0.09, "spin–orbit": 0.0}}, {"dissociative ionisation": "e⁻ + Ni(OH) → Ni⁺ + OH + 2 e⁻", "eV": {"ωB97M-V": 10.95, "PBE0-D3(BJ)": 11.06, "r²SCAN-D4": 11.7, "B2GP-PLYP-D3(BJ)": 10.19, "CCSD(T)": 11.04}, "agreement": "They agree on its sign, and span 1.51 eV (14% of ωB97M-V's).", "of_which_eV": {"zero-point": -0.09, "spin–orbit": -0.03}, "dissociation_energy_of_Ni(OH)⁺_into_these_in_ωB97M-V_eV": 2.59}, {"dissociative ionisation": "e⁻ + Ni(OH) → Ni + OH⁺ + 2 e⁻", "eV": {"ωB97M-V": 16.42, "PBE0-D3(BJ)": 16.19, "r²SCAN-D4": 16.41, "B2GP-PLYP-D3(BJ)": 15.48, "CCSD(T)": 16.37}, "agreement": "They agree on its sign, and span 0.94 eV (6% of ωB97M-V's).", "of_which_eV": {"zero-point": -0.13, "spin–orbit": 0.0}, "dissociation_energy_of_Ni(OH)⁺_into_these_in_ωB97M-V_eV": 8.06}, {"dissociative attachment": "e⁻ + Ni(OH) → Ni⁻ + OH", "eV": {"ωB97M-V": 2.38, "PBE0-D3(BJ)": 2.23, "r²SCAN-D4": 2.44, "B2GP-PLYP-D3(BJ)": 1.55, "CCSD(T)": 2.27}, "agreement": "They agree on its sign, and span 0.89 eV (37% of ωB97M-V's).", "of_which_eV": {"zero-point": -0.09, "spin–orbit": -0.02}, "dissociation_energy_of_Ni(OH)⁻_into_these_in_ωB97M-V_eV": 3.36}, {"dissociative attachment": "e⁻ + Ni(OH) → Ni + OH⁻", "eV": {"ωB97M-V": 1.74, "PBE0-D3(BJ)": 1.66, "r²SCAN-D4": 1.81, "B2GP-PLYP-D3(BJ)": 0.81, "CCSD(T)": 1.67}, "agreement": "They agree on its sign, and span 1.00 eV (57% of ωB97M-V's).", "of_which_eV": {"zero-point": -0.09, "spin–orbit": 0.0}, "dissociation_energy_of_Ni(OH)⁻_into_these_in_ωB97M-V_eV": 2.72}, {"ion pair": "e⁻ + Ni(OH) → Ni⁺ + OH⁻ + e⁻", "eV": {"ωB97M-V": 9.24, "PBE0-D3(BJ)": 9.48, "r²SCAN-D4": 10.09, "B2GP-PLYP-D3(BJ)": 8.46, "CCSD(T)": 9.26}, "agreement": "They agree on its sign, and span 1.63 eV (18% of ωB97M-V's).", "of_which_eV": {"zero-point": -0.09, "spin–orbit": -0.03}}]}], "notes": ["In ωB97M-V the lowest dissociative ionisation here is e⁻ + Ni(OH) → Ni⁺ + OH + 2 e⁻, at 10.95 eV. It's the lowest in the other methods too.", "In ωB97M-V the lowest dissociative attachment here is e⁻ + Ni(OH) → Ni + OH⁻, at 1.74 eV. It's the lowest in the other methods too."]}, "structures": [{"species": "Ni(OH)", "spin": "doublet", "⟨S²⟩_in_ωB97M-V": 0.84, "spins_relaxed": ["doublet", "quartet"], "starts_relaxed": {"by the learned potential": 18, "by DFT": 10}, "in_ωB97X-D3(BJ)": {"parts": [{"part": "Ni", "count": 1, "Hirshfeld_charge_e": 0.28, "Hirshfeld_spin": 0.91}, {"part": "OH", "count": 1, "distances_Å": {"Ni–O": 1.765}, "Hirshfeld_charge_e": -0.28, "Hirshfeld_spin": 0.09}], "zero_point_energy_eV": 0.325, "harmonic_wavenumbers_cm⁻¹": "636 739 3862", "atoms_Å": "Ni 0.000 0.000 0.000; O 0.603 -0.241 1.641; H 1.221 -0.977 1.691"}}, {"species": "Ni(OH)⁺", "spin": "triplet", "⟨S²⟩_in_ωB97M-V": 2.01, "spins_relaxed": ["singlet", "triplet", "quintet"], "electronic_energies_of_other_low_spins_over_this_one_eV": {"singlet": {"ωB97M-V": 0.5, "PBE0-D3(BJ)": 0.45, "r²SCAN-D4": 0.46, "B2GP-PLYP-D3(BJ)": 0.51, "note": "This is a mixture of spins (⟨S²⟩ is 1.01 in ωB97M-V), so the pure singlet's gap may differ much. It's probably about twice as large."}}, "starts_relaxed": {"by the learned potential": 22, "by DFT": 10}, "in_ωB97X-D3(BJ)": {"parts": [{"part": "Ni", "count": 1, "Hirshfeld_charge_e": 0.97, "Hirshfeld_spin": 1.53}, {"part": "OH", "count": 1, "distances_Å": {"Ni–O": 1.692}, "Hirshfeld_charge_e": 0.03, "Hirshfeld_spin": 0.47}], "zero_point_energy_eV": 0.319, "harmonic_wavenumbers_cm⁻¹": "604 756 3788", "atoms_Å": "Ni 0.000 0.000 0.000; O 0.624 -0.305 1.543; H 1.276 -0.967 1.822"}}, {"species": "Ni(OH)⁻", "spin": "triplet", "⟨S²⟩_in_ωB97M-V": 2.02, "spins_relaxed": ["singlet", "triplet"], "electronic_energies_of_other_low_spins_over_this_one_eV": {"singlet": {"ωB97M-V": 0.19, "PBE0-D3(BJ)": 0.27, "r²SCAN-D4": 0.26, "B2GP-PLYP-D3(BJ)": -0.42, "note": "This is a mixture of spins (⟨S²⟩ is 0.86 in ωB97M-V), so the pure singlet's gap may differ much. It's probably about twice as large."}}, "starts_relaxed": {"by the learned potential": 28, "by DFT": 10}, "in_ωB97X-D3(BJ)": {"parts": [{"part": "Ni", "count": 1, "Hirshfeld_charge_e": -0.57, "Hirshfeld_spin": 1.89}, {"part": "OH", "count": 1, "distances_Å": {"Ni–O": 1.854}, "Hirshfeld_charge_e": -0.43, "Hirshfeld_spin": 0.11}], "zero_point_energy_eV": 0.308, "harmonic_wavenumbers_cm⁻¹": "495 637 3835", "atoms_Å": "Ni 0.000 0.000 0.000; O 0.671 -0.313 1.700; H 1.251 -1.080 1.662"}}], "notes_on_the_results": {"doubts": ["The double hybrid lies 0.85 eV outside the other functionals' range for e⁻ + Ni(OH) → Ni + OH⁻ (and over 0.6 eV for 5 more thresholds). Either side may be wrong, as where one determinant describes a species badly.", "In the reference determinant of CCSD(T), Ni(OH) is a mixture of spins (⟨S²⟩ is 1.36, against 0.75 for a pure doublet), which makes CCSD(T) and B2GP-PLYP-D3(BJ) less sure.", "In B2GP-PLYP-D3(BJ), Ni(OH) slid away from the electronic state that it started in.", "The methods disagree on the spin of Ni(OH)⁻: the singlet is lower in B2GP-PLYP-D3(BJ), by up to 0.42 eV. The relaxed Ni(OH)⁻ is taken as the triplet in every method.", "In r²SCAN-D4, Ni slid away from the electronic state that it started in.", "In the reference determinant of CCSD(T), Ni(OH) at the anion's structure is a mixture of spins (⟨S²⟩ is 1.40, against 0.75 for a pure doublet), which makes CCSD(T) and B2GP-PLYP-D3(BJ) less sure.", "In B2GP-PLYP-D3(BJ), Ni(OH) at the anion's structure slid away from the electronic state that it started in."]}, "run_times": ["search over shapes, conformers and spins, with the learned potential OrbMol-v2 (3 atoms): 11 s on 4 vCPUs (AMD EPYC).", "ωB97X-D3(BJ) relaxations of a neutral species, with its vibrations, and its single points in four functionals and with spin–orbit coupling, and its ions at that structure, its Hartree–Fock orbitals and its dipole in small fields, in PySCF, 3 runs (1 to 3 atoms): 21 to 290 s each on 4 vCPUs (AMD EPYC).", "CCSD(T) in a quadruple-zeta basis, in PySCF, 3 runs (3 atoms): 133 to 300 s each on 8 vCPUs (AMD EPYC).", "search over the ions' shapes, conformers and spins, with the learned potential OrbMol-v2 (3 atoms): 18 s on 4 vCPUs (AMD EPYC).", "ωB97X-D3(BJ) relaxations of a cation, with its vibrations, and its single points in four functionals and with spin–orbit coupling, in PySCF, 3 runs (1 to 3 atoms): 16 to 206 s each on 4 vCPUs (AMD EPYC).", "ωB97X-D3(BJ) relaxations of an anion, with its vibrations, and its single points in four functionals and with spin–orbit coupling, in PySCF, 3 runs (1 to 3 atoms): 16 to 391 s each on 4 vCPUs (AMD EPYC).", "CCSD(T) in a quadruple-zeta basis, in PySCF, 6 runs (1 to 2 atoms): 8 to 70 s each on 4 vCPUs (AMD EPYC)."]}